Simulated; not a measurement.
{"formula": "Ba10Al3Ge7", "space_group": "P6_3/mcm", "property": "electric field gradients and quadrupole couplings", "method": {"name": "r²SCAN", "program": "dft", "known_error": "In our tests on 74 crystals, none a known magnet or with a U, 83 quadrupole couplings lay typically 10% from the measured ones, but small ones can be far off, and in four salts with nearly degenerate d orbitals Fe's Mössbauer splittings were mostly 1.6 to 3 times too large."}, "notes": ["The gradients are for atoms at rest. Vzz is the tensor's principal value of largest size. A coupling is the size of eQVzz/h, for the isotope's tabulated quadrupole moment Q (Stone, IAEA, INDC(NDS)-0833, 2021). A site's number counts its element's sites in the structure's order.", "The gradients are those of the magnetic state, whose order, uneven filling of the orbitals or slight distortion can give a site a gradient or an asymmetry that the structure's symmetry forbids. Where it makes a site's atoms differ, the largest is given. An NQR line leaves out the hyperfine field of that order, which would split it."], "caution": "The crystal's structure or ground state is in some doubt; see the notes after the results.", "values": {"sites": {"Ba1": {"Vzz_1e21_V_per_m2": -0.47, "asymmetry": 0.0, "isotope": "137Ba", "quadrupole_coupling_size_MHz": 2.68, "highest_NQR_line_MHz": 1.34}, "Ba2": {"Vzz_1e21_V_per_m2": -0.89, "asymmetry": 0.0, "isotope": "137Ba", "quadrupole_coupling_size_MHz": 5.06, "highest_NQR_line_MHz": 2.53}, "Ba3": {"Vzz_1e21_V_per_m2": 9.67, "asymmetry": 0.55, "isotope": "137Ba", "quadrupole_coupling_size_MHz": 55.2, "highest_NQR_line_MHz": 29.0}, "Al": {"Vzz_1e21_V_per_m2": -3.1, "asymmetry": 0.7, "Vzz_axis": "along c", "isotope": "27Al", "quadrupole_coupling_size_MHz": 11.0, "highest_NQR_line_MHz": 3.06}, "Ge1": {"Vzz_1e21_V_per_m2": -10.7, "asymmetry": 0.0, "isotope": "73Ge", "quadrupole_coupling_size_MHz": 50.8, "highest_NQR_line_MHz": 8.47}, "Ge2": {"Vzz_1e21_V_per_m2": -4.05, "asymmetry": 0.29, "isotope": "73Ge", "quadrupole_coupling_size_MHz": 19.2, "highest_NQR_line_MHz": 3.18}}}, "structure": {"cell": {"a": 9.805, "c": 16.578}, "sites": [["Ba", "4c", "1/3", "2/3", 0.25], ["Ba", "4d", "1/3", "2/3", 0], ["Ba", "12k", 0.259, 0, 0.1005], ["Al", "6g", 0.7309, 0, 0.25], ["Ge", "2a", 0, 0, 0.25], ["Ge", "12k", 0.3924, 0, 0.6182]], "relaxed_in": "r²SCAN", "starting_structure": "a measured one from the Crystallography Open Database"}, "ground_state": {"method": "r²SCAN", "program": "dft", "energy_above_hull_meV_per_atom": 0, "magnetic_order": "ferromagnetic", "kind_of_order_is_decided_in_this_method": false}, "notes_on_the_results": {"notes": ["By Löwdin's projections, Al's p orbital along the axis of Vzz holds 0.73 electrons, and the two across it 0.66 each on average. These counts move charge from anions to cations, so they compare only between sites with like neighbours, and to about 0.03 electron. In our tests an imbalance of under 0.2 electron followed the gradient poorly.", "At Ba1, Ba2, Ba3, Ge1 and Ge2, a coarser mesh of k-points may change the gradient by up to a quarter, or by 0.04 × 10²¹ V/m² where it is small.", "The remaining notes are on the crystal's structure and ground state.", "The magnetic order is undecided, since a rougher run with opposed spins, which are slight within the atomic spheres, ended near or below parallel spins and wasn't followed up. DFT often gives a metal weak moments that the real one lacks, so this one's may not be real."]}, "run_times": {"this_property": ["r²SCAN single point with electric field gradients, 2 runs (40 atoms, spin-polarised): 92 s (75 k-points) and 2.4 min (108 k-points) on 16 vCPUs (AMD EPYC).", "r²SCAN single point (40 atoms, 75 k-points, spin-polarised): 2.4 min on 16 vCPUs (AMD EPYC).", "Together these used 1.7 vCPU-hours."]}}